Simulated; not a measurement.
{"property": "binding of a point defect to a dislocation", "host": "ZnSe", "host_structure": "zinc-blende", "dislocation": "30° Shockley partial", "burgers_vector": "1/6⟨112⟩, 2.31 Å long", "line": "⟨110⟩", "glide_plane": "{111}", "core": "Zn core", "form": "glide set, unreconstructed", "defect": "interstitial Na", "series": ["Interstitials at the 30° Shockley partial (Zn core) in ZnSe, by defect", "Interstitial Na at the dislocations of ZnSe, by dislocation"], "definition": "The defect's energy in the perfect crystal less that at its best place found at the core, each over the same cell without it, so that a positive value means attraction. The defect is defined by the atoms added and removed, and may take any shape. The main value has the Fermi level at the middle of each method's own gap, and on each side the charge that HSE06 makes stable there, among those found. The cores' own bands keep their filling.", "cell": "A periodic cell of 576 atoms, 16.0 Å long along the line, has two straight dislocations of opposite sign, joined by a ribbon of intrinsic stacking fault. Each lies 19 Å from the nearest other, and the cell was strained to cancel its mean stress, except along the line. The two cores are chemically unlike, and can carry opposite charges, which shifts each one's electrostatic potential. One dislocation takes the defect.", "method": "Plane-wave PAW DFT in our DFT code, at 0 K, with no vibrations or spin–orbit coupling. Every run has a cutoff of 330 eV (the middle of its fade, and below the program's default for many elements), with our DFT code's larger frozen core for Se, and Gaussian smearing of 0.01 eV. r²SCAN relaxed the structures, at its own lattice. The values in HSE06 and a dielectric-dependent r²SCAN hybrid (15.6% exact exchange, which is 1/ε∞ in r²SCAN) are single points on those. Each supercell's energy follows our DFT code's search for lower electronic states, magnetic ones included. The reference is a perfect supercell of 576 atoms with the same length along the line. Forces are under 0.02 eV/Å, at the k-point (¼, ¼, ¼). Charged cells have Kumagai and Oba's correction, with r²SCAN's static permittivity (a mean of 9.5), and the two cells are aligned by the potential at the atoms farthest from the cores. A charge counts only where our own test finds its carriers bound to the defect, and not spread through the cell or along a core. A carrier that only a hybrid's own relaxation would trap is missed.", "search": "At the core the learned potential PET-MAD made 96 relaxations, from unlike hollows and other places and from random leaps. At each charge of the main search another learned potential relaxed 76 starts. In 240 more in all, the interstitial had changed places with a near atom. DFT relaxed 28 structures: the lowest of those, and at other charges its own lowest and some with a bond opened, and some for their likeness to the crystal's best. The perfect crystal was searched likewise, with 6 in DFT.", "known_errors": "This kind of calculation missed its small check against measurements. In Si, r²SCAN binds neutral O 44% and neutral B 90% more strongly than measured, and neutral Au 53% more weakly, though measurements average over sites. A weaker check of sites, mostly against images of nitride alloys, passed with 9 of 10: in eight cases in GaN, AlN and diamond (four from one experiment) r²SCAN puts the solute on the observed side of the core, as its size alone would, and in GaN it picks the dislocation that gathers more Al, but not the one that gathers more Mg. Binding energies in other hosts, and the charge levels, are unchecked. In 15 repeats, a cell with 1.8 times the atoms changed r²SCAN's binding by 0.025 eV (3%) on average, and by up to 0.08 eV (20%) for a charged dopant in GaAs. In 5, a longer line changed it by 0.016 eV (1%) on average. In 29 random cases, two searches from different seeds, one twice as wide and neither with exchanges of atoms, gave main values within 0.05 eV in 25. For a vacancy and an interstitial in SiC they differed by 0.6 and 0.7 eV (19 and 66%). In 6 cases the energy at some charge differed by over 0.1 eV, so the other charges and the levels are less sure. On 67 bindings in 14 semiconductors, r²SCAN in VASP differed by 0.024 eV (2%) on average, and at most by 0.18 eV (43%), for Cu in InP. That leaves out five in which VASP ended in another spin state, and those in which it gave no value. In 58 tests of r²SCAN, PBEsol and RPBE on small cells, these settings gave forces within 0.5% of those at 600 eV with the default cores.", "doubts": ["A charged defect's binding here includes the electrostatic potential of a charged line, which depends on the distance to the other core, and in a real crystal on its screening."], "charge": {"at_the_core": 1, "in_the_perfect_crystal": 1}, "binding_energy_eV": {"r²SCAN": 0.03, "HSE06": 0.02, "dielectric-dependent r²SCAN hybrid": 0.02}, "agreement": "At least one is within 0.03 eV of zero, so the sign is unsure. They span 0.01 eV, or 43% of their mean size.", "by_charge": {"+3": {"r²SCAN at the core": "leaves holes in a band", "r²SCAN in the perfect crystal": "leaves holes in a band"}, "+1": {"r²SCAN at the core": "6 Zn + 6 Se at 2.72–3.35 Å, 0.0 μB", "r²SCAN in the perfect crystal": "4 Zn + 6 Se at 2.69–2.85 Å, 0.0 μB", "binding_eV": {"r²SCAN": 0.03, "HSE06": 0.02}}, "0": {"r²SCAN at the core": "4 Se + 6 Zn at 2.78–3.41 Å, 1.0 μB", "r²SCAN in the perfect crystal": "leaves electrons in a band"}, "−1": {"r²SCAN at the core": "6 Se + 5 Zn at 2.81–3.45 Å, 0.0 μB", "r²SCAN in the perfect crystal": "leaves electrons in a band"}, "−2": {"r²SCAN at the core": "6 Se + 5 Zn at 2.84–3.49 Å, 1.0 μB", "r²SCAN in the perfect crystal": "not calculated"}, "−3": {"r²SCAN at the core": "6 Se + 5 Zn at 2.84–3.38 Å, 0.0 μB, but not stable while the clean core is neutral, so the core itself may hold these carriers", "r²SCAN in the perfect crystal": "not calculated"}}, "charge_levels": {"about": "Transitions between the charges that count, in eV above the perfect crystal's valence edge, so with no shallow, hydrogen-like ones. HSE06 has only the charges that r²SCAN makes stable, or nearly so, in or near its gap, at the core or in the crystal. The core's are given only within the window in which the clean core stays neutral, as judged by the clean array's bands and by opening or forming a bond to trap two carriers, with like trials of one.", "r²SCAN": {"crystal's_gap": 1.88, "in_the_perfect_crystal": "none found", "window": [0.57, 1.56], "at_the_core": {"+1/0": 1.1, "0/−1": 1.12, "−1/−2": 1.47}, "binding_eV_with_the_Fermi_level_at_the_window's_ends": [0.03, 1.02]}, "HSE06": {"crystal's_gap": 2.42, "in_the_perfect_crystal": "none found", "window": [0.62, 2.0], "at_the_core": {"+1/−1": 1.53}, "binding_eV_with_the_Fermi_level_at_the_window's_ends": [0.02, 0.98]}}, "by_place": {"about": "r²SCAN's binding at each unlike place that it relaxed, with the charge +1 there and in the perfect crystal.", "columns": ["x from the core's middle (Å)", "y", "the clean site's volume (% over the crystal's)", "nearest atoms", "binding (eV)"], "rows": [[4.2, -2.4, 2.3, "6 Zn + 6 Se at 2.72–3.35 Å", 0.03], [0.5, -2.1, 5.5, "6 Se + 5 Zn at 2.78–3.46 Å", 0.0], [1.8, -5.8, 1.6, "4 Zn + 6 Se at 2.69–2.92 Å", -0.19], [-3.0, -2.6, 1.8, "4 Zn + 6 Se at 2.69–2.94 Å", -0.3], [-2.3, 4.1, -1.3, "4 Zn + 6 Se at 2.66–2.93 Å", -0.38], [3.8, 0.4, 0.5, "5 Se + 4 Zn at 2.77–3.25 Å", -0.4]]}, "structures_in_r²SCAN": {"about": "Of the main states. Atoms are given in Å from the guest, with z along the line, and at the core y normal to {111}. The crystal's nearest neighbours are 2.45 Å apart. An interstitial's clean site is the six nearest atoms of the clean cell. A Löwdin charge depends on its basis, and suits only a comparison of the two places.", "clean_core": {"period_ang": 4.01, "in_8.01_ang_of_line": {"rings_of_3_4_5_or_7_atoms": {}, "atoms_without_their_four_usual_neighbours": {"Zn bonded to 3 Se": 2}}, "shortest_and_longest_bonds_ang": {"Zn–Se": [2.36, 2.52]}, "least_and_greatest_bond_angle_deg": [94, 125]}, "at_the_core": {"ang_from_the_core's_middle": 4.8, "side": "away from the extra half-plane (stretched)", "clean_site's_Voronoi_volume_percent_over_the_crystal's": 2.3, "electron's_potential_energy_at_the_clean_site_over_the_far_atoms'_eV": -0.33, "nearest_atoms": "6 Zn + 6 Se at 2.72–3.35 Å", "host_atoms_that_moved_over_0.3_bonds": 0, "Lowdin_charge_e": 0.61, "moment_added_to_the_cell_muB": 0.0, "charge_correction_eV": 0.08, "atoms": ["Na 0.00 0.00 0.00", "Zn 1.23 -1.20 2.11", "Se -2.31 1.44 0.08", "Se 1.27 1.41 -1.97", "Zn 1.22 -1.14 -2.23", "Se 1.25 1.37 2.12", "Zn -2.60 -1.15 -0.16", "Se -1.24 -1.87 1.85", "Se 2.25 -1.89 -0.07", "Se -1.23 -1.85 -2.14", "Zn -1.01 2.34 -1.94", "Zn -1.02 2.31 2.17", "Zn 2.47 2.27 0.11"]}, "in_the_perfect_crystal": {"nearest_atoms": "4 Zn + 6 Se at 2.69–2.85 Å", "host_atoms_that_moved_over_0.3_bonds": 0, "Lowdin_charge_e": 0.6, "moment_added_to_the_cell_muB": 0.0, "charge_correction_eV": 0.08, "atoms": ["Na 0.00 0.00 0.00", "Zn 1.27 -0.90 2.19", "Zn -2.54 -0.90 0.00", "Zn 1.27 -0.90 -2.19", "Zn 0.00 2.69 0.00", "Se -2.32 1.64 0.00", "Se -1.16 -1.64 2.01", "Se 1.16 1.64 2.01", "Se 1.16 1.64 -2.01", "Se -1.16 -1.64 -2.01", "Se 2.32 -1.64 0.00"]}}, "run_times": ["r²SCAN relaxation of the host alone in the dipole's cell, with a search for lower electronic states, in our DFT code (576 atoms): 45 s on one H100.", "a search of a defect's sites and shapes, with the learned potential PET-MAD, 2 runs (576 atoms): 232 to 367 s each on 16 vCPUs (AMD EPYC).", "r²SCAN relaxation of the defect in the dipole's cell, with a search for lower electronic states, in our DFT code, 28 runs (577 atoms): 45 to 287 s each on one H100.", "relaxations with a learned potential, and not DFT, 15 runs (577 atoms): 4 to 29 s each on one shared H100.", "r²SCAN relaxation of the host after the guest has left, in the dipole's cell, with a search for lower electronic states, in our DFT code, 6 runs (576 atoms): 50 to 65 s each on one H100.", "HSE06 single point of the defect in the dipole's cell, with a search for lower electronic states, in our DFT code, 6 runs (577 atoms): 100 to 112 s each on one H100.", "HSE06 single point of the host alone in the dipole's cell, with a search for lower electronic states, in our DFT code (576 atoms): 102 s on one H100.", "r²SCAN relaxation of carriers that the clean core traps, in the dipole's cell, with a search for lower electronic states, in our DFT code, 6 runs (576 atoms): 46 to 294 s each on one H100.", "HSE06 single point of carriers that the clean core traps, in the dipole's cell, with a search for lower electronic states, in our DFT code (576 atoms): 100 s on one H100.", "dielectric-dependent r²SCAN hybrid single point of the defect in the dipole's cell, with a search for lower electronic states, in our DFT code (577 atoms): 134 s on one H100.", "dielectric-dependent r²SCAN hybrid single point of the host alone in the dipole's cell, with a search for lower electronic states, in our DFT code (576 atoms): 134 s on one H100.", "r²SCAN relaxation of the host alone in the perfect supercell, with a search for lower electronic states, in our DFT code (576 atoms): 46 s on one H100.", "r²SCAN relaxation of the defect in the perfect supercell, with a search for lower electronic states, in our DFT code, 6 runs (577 atoms): 42 to 56 s each on one H100.", "HSE06 single point of the defect in the perfect supercell, with a search for lower electronic states, in our DFT code (577 atoms): 100 s on one H100.", "HSE06 single point of the host alone in the perfect supercell, with a search for lower electronic states, in our DFT code (576 atoms): 96 s on one H100.", "dielectric-dependent r²SCAN hybrid single point of the defect in the perfect supercell, with a search for lower electronic states, in our DFT code (577 atoms): 135 s on one H100.", "dielectric-dependent r²SCAN hybrid single point of the host alone in the perfect supercell, with a search for lower electronic states, in our DFT code (576 atoms): 143 s on one H100."]}